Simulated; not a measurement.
{"subject": "4H-SiC with In on 2.78% of the C sites (1.3×10²¹ cm⁻³)", "series": ["Dopants on 2.78% of the C sites of 4H-SiC (1.3×10²¹ cm⁻³)", "In on C in 4H-SiC"], "host": {"name": "4H-SiC", "space_group": "P6_3mc", "conventional_vectors_ang": {"a": [1.539, -2.665, 0.0], "b": [-3.078, 0.0, 0.0], "c": [0.0, 0.0, -10.077]}, "about": "Its lattice was relaxed beforehand in our DFT code, with r²SCAN.", "conduction_edge_at": "M", "valence_edge_at": "Γ"}, "cell": {"about": "One neutral dopant in a periodic cell with the undoped lattice, so the dopants form an ordered array, all of them substitutional, with no pairs, clusters or compensating defects. It doesn't show whether so much can be dissolved, or how much of it would be active in a real sample. In particular, one neutral dopant can't form a negative DX centre by taking another's electron.", "formula": "Si36C35In", "nearest_dopants_apart_ang": 9.2, "vectors_ang": [[9.233, 0.0, 0.0], [-4.617, 7.996, 0.0], [0.0, 0.0, 10.077]]}, "structure": {"method": "r²SCAN in VASP 6.6.1 (our patched build), on a k-mesh of 3×3×3, through Γ, with our own optimiser. PBEsol first relaxed 12 starts with no symmetry in a cell of 72 atoms: the dopant on each of the 2 distinct sites, and on the best one or two, with its neighbours moved out or in, with a bond broken in either of two ways, and shaken. r²SCAN then relaxed the lowest few there, each with the symmetry that it nearly had, and the best once more with no symmetry and a bond stretched. A form with less symmetry is taken only if it's lower by about 0.03 eV. In r²SCAN, a dopant whose valence differs from the replaced atom's began with a moment, and unless one is given lost it, or was lower without it. A hybrid's own relaxation, which wasn't run, might trap a carrier that this leaves free.", "site": "C 2b, beside 4 Si (hexagonal)", "point_group": "3m", "keeps_the_site's_symmetry": true, "dopant's_move_ang": 0.05, "bonds_ang": ["Si 2.265", "Si 2.277", "Si 2.277", "Si 2.277"], "moment_bohr_magnetons": 0.69, "the_replaced_atom's_bonds_ang": ["Si 1.883", "Si 1.883", "Si 1.883", "Si 1.895"], "atoms_near_the_dopant_ang": ["In 0.000 0.000 0.000", "Si 0.000 0.000 -2.265", "Si 1.833 1.058 0.841", "Si -1.833 1.058 0.841", "Si 0.000 -2.116 0.841", "C -1.563 2.714 0.045", "C 1.569 -2.711 0.045", "C 3.132 -0.003 0.045", "C 1.563 2.714 0.045", "C -3.132 -0.003 0.045", "C -1.569 -2.711 0.045", "C 1.597 0.922 -2.582", "C -1.597 0.922 -2.582", "C 0.000 -1.844 -2.582", "C 1.586 0.915 2.671", "C -1.586 0.915 2.671", "C 0.000 -1.831 2.671", "Si -1.546 2.658 -1.855", "Si 1.529 -2.667 -1.855", "Si 3.074 0.010 -1.855", "Si 1.546 2.658 -1.855", "Si -3.075 0.010 -1.855", "Si -1.529 -2.667 -1.855", "Si 0.000 3.555 0.675", "Si 3.079 -1.777 0.675", "Si -3.079 -1.777 0.675", "Si 1.550 -0.895 3.206", "Si 0.000 1.790 3.206", "Si -1.550 -0.895 3.206"], "other_forms": [{"energy_over_it_eV": 0.1, "site": "C 2a, beside 4 Si (quasi-cubic)", "point_group": "3m", "keeps_the_site's_symmetry": true, "dopant's_move_ang": 0.07, "bonds_ang": ["Si 2.245", "Si 2.276", "Si 2.276", "Si 2.276"], "moment_bohr_magnetons": 0.72}], "notes": ["Another site or form lies close, and the other methods might prefer it."]}, "lattice_strain": {"method": "r²SCAN in VASP 6.6.1 (our patched build): the doped cell's stress, less the undoped cell's and corrected for the plane waves' cutoff and the forces left on its atoms, over the host's stiffness. This is the strain that would free the cell, to first order, averaged over the dopant's orientations. It includes the free carriers' own effect. The bands below are at the undoped lattice, and the gap's further change is the undoped host's under this strain, in r²SCAN.", "known_error": "Against measured lattices, for 17 dopants in Si, Ge, diamond, GaAs, GaSb and two oxides, the median error in the strain over the dopants' density was 0.25 Å³, or 9%, with every sign right, which passed our check. In those oxides, Nb's in SrTiO₃ was 1% too large, and Sn's in In₂O₃ 37% too small. It has no layered host.", "mean_linear_strain_percent": 1.024, "by_axis_percent": {"across c": 0.895, "along c": 1.281}, "linear_strain_over_the_dopants'_density_ang3": 7.62, "gap's_further_change_eV": -0.038}, "bands": {"method": "Each method is a self-consistent run in VASP 6.6.1 (our patched build) on the structure above, with a Gaussian smearing of 0.08 eV and no spin–orbit coupling. Our own script unfolds its orbitals by projecting them on the host's Bloch states. A doped cell's band edge is where most of the weight of the host's edge state has gone, so the dopant's own states may lie in the gap beyond it. Where the dopant splits degenerate states, an edge or valley is the mean of those that fold onto one k-point of the cell. Changes are from the same cell with no dopant, and an edge's own shift is against the mean potential at the cores of the host's atoms beyond the dopant's neighbours. A share on an atom is that of the weight within all the atoms' spheres. Carriers count as free where over half of their orbital (or 35%, if that gives a whole number of them) lies on the host's few states nearest the edge, or nearly all on its nearest dozen, and the edge itself holds some. Two filled orbitals that share one such state evenly count as one. The plane waves reach 430 eV, with the PAW files C_GW, In_d_GW and Si_GW. The array folds host states near the valence edge onto each other, and the dopant's self-consistent potential mixes them. The scattering potential is the root-mean-square matrix element between those that first become nearly level, about 0.27 eV from the edge and 0.79 Å⁻¹ apart, times the cell's volume. Where a second band is nearly level at the same wavevector, the mean includes the element with it too, which may be zero by symmetry. In the Born approximation the rate of scattering between them goes as its square. It isn't a mobility, and says nothing of scattering between other states. It's left out where the dopant mixes them strongly with further levels. Levels are from the doped cell's valence edge, and their ranges are over the k-points that were run. The dopant's own are the states with over a quarter of their weight on it, within the energies that were looked at.", "known_error": "Which of a dopant's carriers are bound, and its own levels, weren't checked against measurements, and one dopant in a cell can't be a mixture of charge states. Mo on 6.25% of In₂O₃'s In sites has no free electrons here in HSE06, though measured Mo-doped films have 2 to 5×10²⁰ cm⁻³. In our tests on F in ZnO and Al in Si, a cutoff of 620 eV with finer grids moved the meta-GGAs' change of gap, Fermi level and mass by at most 1%. For Al in 54 atoms of Si, a finer k-mesh moved HSE06's by 3%, 1% and under 1%. The array's shape matters. For 147 dopants in two shapes of cell, scaled to one concentration, r²SCAN's change of gap differed by a median of 0.012 eV (28% of it), and for one in ten by over 0.04 eV, or more than its own size.", "HSE06, a screened hybrid": {"k_mesh": "2×2×2, shifted off Γ", "spin": "It was started with a moment, and the array's moments are all parallel. An edge's level is the two spins' mean.", "outcome": "It gives no free carriers to the host's bands. The Fermi level lies in a partly filled band of the dopant's own making.", "moment_bohr_magnetons": {"cell": 1.0, "in_the_dopant's_sphere": 0.23, "in_its_neighbours'": 0.2}, "undoped_gap_eV": 3.137, "gap_change_eV": 0.19, "conduction_edge": {"shift_eV": 0.004, "weight_kept_percent": 89, "on_the_dopant_percent": 6.7, "split_in_the_minority_spin_between": [{"shift_eV": -0.003, "weight_percent": 78}, {"shift_eV": 0.166, "weight_percent": 10}], "minority_spin_over_majority_eV": 0.024}, "valence_edge": {"shift_eV": -0.186, "weight_kept_percent": 80, "on_the_dopant_percent": 0.7, "split_in_the_majority_spin_between": [{"shift_eV": -0.192, "weight_percent": 80}, {"shift_eV": 1.903, "weight_percent": 11}], "minority_spin_over_majority_eV": 0.013}, "valence_band_at_the_level_that_one_hole_for_each_dopant_would_reach": {"slope_over_the_undoped_band's": 0.91, "at_each_pair_of_k_points": [0.91, 0.91], "with_only_the_seven_nearest_put_down_to_the_array": 0.91, "with_the_array's_own_slowing": 0.7, "weight_kept_percent": 77, "on_the_dopant_percent": 0.4, "on_the_replaced_atom_when_undoped_percent": 2.1}, "scattering_potential_for_holes_eV_ang3": 84.0, "impurity_bands_in_the_gap": [{"spin": "majority", "range_at_its_few_k_points_eV": [0.87, 1.23], "on_the_dopant_percent": 34, "on_its_neighbours_percent": 28, "can_hold_electrons": 1}, {"spin": "minority", "range_at_its_few_k_points_eV": [1.22, 1.39], "on_the_dopant_percent": 31, "on_its_neighbours_percent": 27, "can_hold_electrons": 1}, {"spin": "majority", "range_at_its_few_k_points_eV": [1.28, 2.09], "on_the_dopant_percent": 30, "on_its_neighbours_percent": 26, "can_hold_electrons": 1}, {"spin": "minority", "range_at_its_few_k_points_eV": [1.48, 2.77], "on_the_dopant_percent": 33, "on_its_neighbours_percent": 29, "can_hold_electrons": 1}, {"spin": "majority", "range_at_its_few_k_points_eV": [1.8, 2.09], "on_the_dopant_percent": 30, "on_its_neighbours_percent": 26, "can_hold_electrons": 1}, {"spin": "minority", "range_at_its_few_k_points_eV": [2.45, 2.77], "on_the_dopant_percent": 30, "on_its_neighbours_percent": 26, "can_hold_electrons": 1}], "energies_looked_at_eV": [-1.2, 6.8], "notes": ["Its k-mesh is too coarse to give a wide band's mean level or filling, and may part one such band into several entries."]}, "r²SCAN, a meta-GGA": {"k_mesh": "6×6×6, shifted off Γ", "spin": "It was started with a moment, and the array's moments are all parallel. An edge's level is the two spins' mean.", "outcome": "It gives no free carriers to the host's bands. The Fermi level lies in a partly filled band of the dopant's own making.", "moment_bohr_magnetons": {"cell": 0.66, "in_the_dopant's_sphere": 0.14, "in_its_neighbours'": 0.13}, "undoped_gap_eV": 2.605, "gap_change_eV": 0.187, "conduction_edge": {"shift_eV": 0.007, "weight_kept_percent": 87, "on_the_dopant_percent": 7.6, "split_in_the_minority_spin_between": [{"shift_eV": -0.003, "weight_percent": 77}, {"shift_eV": 0.172, "weight_percent": 10}], "minority_spin_over_majority_eV": 0.018}, "valence_edge": {"shift_eV": -0.18, "weight_kept_percent": 80, "on_the_dopant_percent": 0.7, "split_in_the_majority_spin_between": [{"shift_eV": -0.184, "weight_percent": 80}, {"shift_eV": 1.878, "weight_percent": 11}], "minority_spin_over_majority_eV": 0.008}, "valence_band_at_the_level_that_one_hole_for_each_dopant_would_reach": {"slope_over_the_undoped_band's": 0.91, "at_each_pair_of_k_points": [0.91, 0.91], "with_only_the_seven_nearest_put_down_to_the_array": 0.9, "with_the_array's_own_slowing": 0.69, "weight_kept_percent": 76, "on_the_dopant_percent": 0.4, "on_the_replaced_atom_when_undoped_percent": 2.1}, "scattering_potential_for_holes_eV_ang3": 81.0, "impurity_bands_in_the_gap": [{"spin": "majority", "mean_eV": 1.09, "range_eV": [0.88, 1.19], "filled_percent": 100, "on_the_dopant_percent": 33, "on_its_neighbours_percent": 27, "can_hold_electrons": 1}, {"spin": "minority", "mean_eV": 1.23, "range_eV": [1.12, 1.31], "filled_percent": 100, "on_the_dopant_percent": 32, "on_its_neighbours_percent": 27, "can_hold_electrons": 1}, {"spin": "majority", "mean_eV": 1.4, "range_eV": [1.21, 2.06], "filled_percent": 97, "on_the_dopant_percent": 31, "on_its_neighbours_percent": 25, "can_hold_electrons": 1}, {"spin": "minority", "mean_eV": 1.57, "range_eV": [1.28, 2.31], "filled_percent": 81, "on_the_dopant_percent": 32, "on_its_neighbours_percent": 27, "can_hold_electrons": 1}, {"spin": "majority", "mean_eV": 1.78, "range_eV": [1.41, 2.06], "filled_percent": 86, "on_the_dopant_percent": 31, "on_its_neighbours_percent": 25, "can_hold_electrons": 1}, {"spin": "minority", "mean_eV": 2.02, "range_eV": [1.65, 2.31], "filled_percent": 36, "on_the_dopant_percent": 31, "on_its_neighbours_percent": 25, "can_hold_electrons": 1}], "dopant's_own_levels": [{"shell": "p", "lies": "in the gap", "spin": "majority", "mean_eV": 1.41, "range_eV": [0.89, 2.06], "filled_percent": 95, "on_the_dopant_percent": 32}, {"shell": "p", "lies": "in the gap", "spin": "minority", "mean_eV": 1.6, "range_eV": [1.12, 2.31], "filled_percent": 73, "on_the_dopant_percent": 32}], "energies_looked_at_eV": [-1.2, 6.3]}, "TASK, a meta-GGA made for band gaps": {"k_mesh": "6×6×6, shifted off Γ", "spin": "It was started with a moment, and the array's moments are all parallel. An edge's level is the two spins' mean.", "outcome": "It gives no free carriers to the host's bands. The Fermi level lies in a partly filled band of the dopant's own making.", "moment_bohr_magnetons": {"cell": 0.71, "in_the_dopant's_sphere": 0.19, "in_its_neighbours'": 0.14}, "undoped_gap_eV": 2.955, "gap_change_eV": 0.168, "conduction_edge": {"shift_eV": -0.015, "weight_kept_percent": 87, "on_the_dopant_percent": 7.5, "split_in_the_minority_spin_between": [{"shift_eV": -0.026, "weight_percent": 79}, {"shift_eV": 0.224, "weight_percent": 8}], "minority_spin_over_majority_eV": 0.024}, "valence_edge": {"shift_eV": -0.183, "weight_kept_percent": 80, "on_the_dopant_percent": 0.7, "split_in_the_majority_spin_between": [{"shift_eV": -0.188, "weight_percent": 80}, {"shift_eV": 2.033, "weight_percent": 11}], "minority_spin_over_majority_eV": 0.01}, "valence_band_at_the_level_that_one_hole_for_each_dopant_would_reach": {"slope_over_the_undoped_band's": 0.91, "at_each_pair_of_k_points": [0.91, 0.91], "with_only_the_seven_nearest_put_down_to_the_array": 0.9, "with_the_array's_own_slowing": 0.69, "weight_kept_percent": 76, "on_the_dopant_percent": 0.4, "on_the_replaced_atom_when_undoped_percent": 2.1}, "scattering_potential_for_holes_eV_ang3": 86.0, "impurity_bands_in_the_gap": [{"spin": "majority", "mean_eV": 1.19, "range_eV": [0.98, 1.28], "filled_percent": 100, "on_the_dopant_percent": 33, "on_its_neighbours_percent": 27, "can_hold_electrons": 1}, {"spin": "minority", "mean_eV": 1.35, "range_eV": [1.24, 1.43], "filled_percent": 100, "on_the_dopant_percent": 32, "on_its_neighbours_percent": 26, "can_hold_electrons": 1}, {"spin": "majority", "mean_eV": 1.51, "range_eV": [1.31, 2.22], "filled_percent": 97, "on_the_dopant_percent": 32, "on_its_neighbours_percent": 25, "can_hold_electrons": 1}, {"spin": "minority", "mean_eV": 1.73, "range_eV": [1.4, 2.51], "filled_percent": 81, "on_the_dopant_percent": 33, "on_its_neighbours_percent": 27, "can_hold_electrons": 1}, {"spin": "majority", "mean_eV": 1.92, "range_eV": [1.54, 2.22], "filled_percent": 88, "on_the_dopant_percent": 31, "on_its_neighbours_percent": 25, "can_hold_electrons": 1}, {"spin": "minority", "mean_eV": 2.21, "range_eV": [1.82, 2.51], "filled_percent": 33, "on_the_dopant_percent": 31, "on_its_neighbours_percent": 25, "can_hold_electrons": 1}], "dopant's_own_levels": [{"shell": "p", "lies": "in the gap", "spin": "majority", "mean_eV": 1.53, "range_eV": [0.99, 2.22], "filled_percent": 95, "on_the_dopant_percent": 32}, {"shell": "p", "lies": "in the gap", "spin": "minority", "mean_eV": 1.76, "range_eV": [1.24, 2.51], "filled_percent": 72, "on_the_dopant_percent": 32}], "energies_looked_at_eV": [-1.2, 6.6]}, "LAK, a meta-GGA made for gaps and bonding": {"k_mesh": "6×6×6, shifted off Γ", "spin": "It was started with a moment, and the array's moments are all parallel. An edge's level is the two spins' mean.", "outcome": "It gives no free carriers to the host's bands. The Fermi level lies in a partly filled band of the dopant's own making.", "moment_bohr_magnetons": {"cell": 0.98, "in_the_dopant's_sphere": 0.28, "in_its_neighbours'": 0.18}, "undoped_gap_eV": 3.008, "gap_change_eV": 0.133, "conduction_edge": {"shift_eV": -0.045, "weight_kept_percent": 86, "on_the_dopant_percent": 7.2, "split_in_the_majority_spin_between": [{"shift_eV": -0.11, "weight_percent": 68}, {"shift_eV": 0.124, "weight_percent": 18}], "minority_spin_over_majority_eV": 0.031}, "valence_edge": {"shift_eV": -0.178, "weight_kept_percent": 80, "on_the_dopant_percent": 0.7, "split_in_the_majority_spin_between": [{"shift_eV": -0.185, "weight_percent": 80}, {"shift_eV": 1.89, "weight_percent": 11}], "minority_spin_over_majority_eV": 0.014}, "valence_band_at_the_level_that_one_hole_for_each_dopant_would_reach": {"slope_over_the_undoped_band's": 0.91, "at_each_pair_of_k_points": [0.91, 0.91], "with_only_the_seven_nearest_put_down_to_the_array": 0.9, "with_the_array's_own_slowing": 0.69, "weight_kept_percent": 77, "on_the_dopant_percent": 0.4, "on_the_replaced_atom_when_undoped_percent": 2.1}, "scattering_potential_for_holes_eV_ang3": 81.0, "impurity_bands_in_the_gap": [{"spin": "majority", "mean_eV": 1.14, "range_eV": [0.91, 1.28], "filled_percent": 100, "on_the_dopant_percent": 34, "on_its_neighbours_percent": 28, "can_hold_electrons": 1}, {"spin": "minority", "mean_eV": 1.38, "range_eV": [1.26, 1.44], "filled_percent": 100, "on_the_dopant_percent": 32, "on_its_neighbours_percent": 27, "can_hold_electrons": 1}, {"spin": "majority", "mean_eV": 1.46, "range_eV": [1.31, 2.07], "filled_percent": 100, "on_the_dopant_percent": 31, "on_its_neighbours_percent": 26, "can_hold_electrons": 1}, {"spin": "minority", "mean_eV": 1.79, "range_eV": [1.43, 2.52], "filled_percent": 81, "on_the_dopant_percent": 33, "on_its_neighbours_percent": 29, "can_hold_electrons": 1}, {"spin": "majority", "mean_eV": 1.79, "range_eV": [1.45, 2.07], "filled_percent": 99, "on_the_dopant_percent": 31, "on_its_neighbours_percent": 25, "can_hold_electrons": 1}, {"spin": "minority", "mean_eV": 2.25, "range_eV": [1.9, 2.52], "filled_percent": 21, "on_the_dopant_percent": 31, "on_its_neighbours_percent": 27, "can_hold_electrons": 1}], "dopant's_own_levels": [{"shell": "p", "lies": "in the gap", "spin": "majority", "mean_eV": 1.45, "range_eV": [0.91, 2.07], "filled_percent": 100, "on_the_dopant_percent": 32}, {"shell": "p", "lies": "in the gap", "spin": "minority", "mean_eV": 1.8, "range_eV": [1.26, 2.52], "filled_percent": 68, "on_the_dopant_percent": 32}], "energies_looked_at_eV": [-1.2, 6.6]}}, "run_times": ["PBEsol relaxation of a doped cell in VASP, 12 runs (72 atoms): 148 to 619 s each on 8 vCPUs (AMD EPYC, Intel Xeon).", "r²SCAN relaxation of a doped cell in VASP, 3 runs (72 atoms): 728 to 2,439 s each on 32 vCPUs (AMD EPYC, Intel Xeon).", "r²SCAN stress of the doped cell in VASP (72 atoms): 1,660 s on 32 vCPUs (Intel Xeon).", "r²SCAN stress of the undoped cell in VASP (72 atoms): 927 s on 32 vCPUs (AMD EPYC).", "r²SCAN bands of the doped cell in VASP (72 atoms): 1,072 s on 32 vCPUs (AMD EPYC).", "r²SCAN bands of the undoped cell in VASP (72 atoms): 351 s on 32 vCPUs (Intel Xeon).", "TASK bands of the doped cell in VASP (72 atoms): 1,246 s on 32 vCPUs (AMD EPYC).", "TASK bands of the undoped cell in VASP (72 atoms): 404 s on 32 vCPUs (AMD EPYC).", "LAK bands of the doped cell in VASP (72 atoms): 1,990 s on 32 vCPUs (AMD EPYC).", "LAK bands of the undoped cell in VASP (72 atoms): 518 s on 32 vCPUs (AMD EPYC).", "HSE06 bands of the doped cell in VASP (72 atoms): 3,410 s on 32 vCPUs (AMD EPYC).", "HSE06 bands of the undoped cell in VASP (72 atoms): 1,266 s on 32 vCPUs (AMD EPYC)."]}